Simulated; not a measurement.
{"fragment": "CH3CH(C)NCHCNC(CH)CH2", "formula": "C8H8N2", "face": "Ni(111)", "about": "Part of a network of reactions for the thermal atomic layer deposition of Ni on itself. The slab was cut from the crystal at rev-vdW-DF2's lattice (a = 3.497 Å), and is 6.1 Å thick, with its lowest 50% of atoms held. It's a magnet in rev-vdW-DF2, with up to 0.7 μB on an atom, and the learned potentials that proposed its structures take no spin. In rev-vdW-DF2's tests of this slab with Cl, CO and an adatom, a finer k-mesh than the energies' moved an energy of adsorption by up to 0.01 eV (0.8%), a wider cell (where the site was the same) by 0.007 eV (0.4%), and more held layers by 0.01 eV (0.6%), where the percentages are of those energies' mean size. r²SCAN+rVV10 makes the clean slab a stronger magnet than rev-vdW-DF2 does (0.81 μB an atom against 0.65), and can stand apart on it: counted from CH₄ and H₂, it puts a C atom 0.48 eV higher, against at most 0.13 on the pure metals without spin.", "method": "Plane-wave PAW DFT. rev-vdW-DF2 made the structures and vibrations, from starts that learned potentials proposed, and r²SCAN+rVV10, optB88-vdW and RPBE are single points on those structures. optB88-vdW is close kin to rev-vdW-DF2, so their agreement shows little, and RPBE has no dispersion, so it binds large fragments too weakly. A star marks what is adsorbed. Each fragment is alone in its cell on a clean face, where a film that grows is crowded and rough. Energies are electronic, with no zero-point energy unless they say so. The slab is Ni100, with its lowest 50 atoms held, in a cell of 1.32 nm² by 22.5 Å, with a dipole correction. Its k-mesh is 2×2 shifted for structures and 2×2 shifted for energies, which are extrapolated from a Gaussian smearing of 0.2 eV. Each energy had a search for lower electronic states. rev-vdW-DF2's also tested for a magnet, and the other methods have spin only where it found one. Free molecules and solids were relaxed in rev-vdW-DF2 too, in cells and meshes of their own, and each method has one cutoff for them and the slab. Atoms count as bonded within 1.22 times the sum of their covalent radii plus 0.1 Å, and hollows of different stacking aren't told apart. Wavenumbers are with the slab held still, so by the reduced mass the stretch of a bond to one of its atoms is too low, by up to about half where that atom is much the lighter.", "search": "The learned potential PET-MAD relaxed 112 starts, which were made by docking it at random sites. It then tried 96 changes to the lowest. Another learned potential relaxed 144 more starts. DFT relaxed 5 of the proposed structures. Its state came from none of those searches' starts, but from a second search or a saddle's descent.", "known_errors": ["Against 9 binding energies of H, O and small molecules on Ru, Rh and Ir, derived from measurements, the mean absolute error was 0.33 eV (29% of the mean size) in rev-vdW-DF2, 0.49 (43%) in r²SCAN+rVV10, 0.33 (29%) in optB88-vdW and 0.29 (25%) in RPBE. In rev-vdW-DF2, all of them were too strong. RPBE's error is mostly that of NH₃ and two alkanes, which it binds too weakly or not at all. In rev-vdW-DF2, 7 differences between them of over 0.2 eV (0.61 on average) were 25% off, and 100% had the right sign. So rev-vdW-DF2 missed our pass mark (0.2 eV and 25%, with differences under 50% off and 85% right in sign). Trends between faces are barely tested. No measured case had a halogen, a precursor or a large ligand, or was on Mo or a compound.", "A random 75 early fragments were searched again, about three times as hard and from another seed. In rev-vdW-DF2 that found a state over 0.1 eV lower (3% of a mean formation energy) in 6 of them, by at most 0.8 eV. The larger ones among them had had about 50 to 65 starts on PET-MAD, where later ones have 112."], "first_starts_that_became_something_else_on_PET-MAD": {"cyclo[C(CH2)CHN(CH(C)(CH3))CHCN]*": 6, "cyclo[CCH(CH3)NCHCN(C(CH)(CH2))]*": 4, "cyclo[CCH(CH3)N(CHCNC(CH)(CH2))]*": 4, "cyclo[C(CH2)CHCCH(CH3)NCHCN]*": 3, "others": 10}, "formation_energy_eV": {"reaction": "8 CH4(g) + 2 NH3(g) → CH3CH(C)NCHCNC(CH)CH2* + 15 H2(g)", "rev-vdW-DF2": 9.73, "r²SCAN+rVV10": 11.04, "optB88-vdW": 9.85, "RPBE": 13.66, "range": "3.93 eV, 36% of their mean size (1.31 eV without RPBE)", "signs": "agree"}, "in_rev-vdW-DF2": {"bonded": "C to 3 Ni (×3); N to 1 Ni (×2); C to 1 Ni (×3)", "bonds_to_the_slab_Å": {"C1–Ni(s)": [1.83, 1.84, 1.86], "N8–Ni(s)": [1.93], "C9–Ni(s)": [2.24], "C11–Ni(s)": [1.9, 1.97, 2.35], "N12–Ni(s)": [1.98], "C13–Ni(s)": [2.13], "C14–Ni(s)": [1.93, 1.95, 2.08], "C16–Ni(s)": [2.08]}, "own_bonds_Å": {"C1–C2": 1.52, "C2–C4": 1.53, "C2–N8": 1.49, "N8–C9": 1.34, "C9–C11": 1.44, "C11–N12": 1.4, "N12–C13": 1.38, "C13–C14": 1.51, "C13–C16": 1.45}, "bader_charge_e": -1.43, "bader_charges_e": {"C1": -0.45, "C2": 0.33, "C4": 0.03, "N8": -1.0, "C9": 0.45, "C11": 0.12, "N12": -0.99, "C13": 0.33, "C14": -0.39, "C16": -0.15}, "work_function_eV": {"clean": 5.34, "with_it": 4.52}, "d_band_centre_of_the_bonded_atoms_when_clean_eV": -1.46, "moment_of_the_cell_μB": {"clean": 64.57, "with_it": 59.86}, "largest_move_of_a_slab_atom_Å": 0.24, "wavenumbers_cm-1": "87 107 132 191 220 231 249 276 305 330 341 361 417 431 445 465 497 526 544 566 615 626 637 666 805 827 856 888 920 952 981 1025 1032 1065 1079 1164 1188 1216 1250 1252 1294 1344 1375 1386 1426 1429 2890 2892 2938 2959 2990 3012 3019 3049", "poses_and_their_eV_above_it_on_the_structures_mesh": [["C to 3 Ni (×3); N to 1 Ni (×2); C to 1 Ni (×3)", 0.0], ["C to 3 Ni (×2); N to 1 Ni; C to 2 Ni (×2); C to 1 Ni", 0.08], ["C to 3 Ni (×3); N to 1 Ni (×2); C to 1 Ni (×2); C to 2 Ni", 0.12], ["C to 3 Ni; N to 1 Ni (×2); C to 1 Ni (×3); C to 2 Ni (×2)", 0.15]], "structure_Å": "C1 0.00 0.00 1.18; C2 -0.20 0.82 2.45; H3 -1.06 0.42 3.02; C4 1.04 0.88 3.34; H5 1.32 -0.14 3.65; H6 0.84 1.48 4.23; H7 1.88 1.31 2.78; N8 -0.53 2.17 1.91; C9 -1.74 2.69 2.17; H10 -2.38 2.26 2.95; C11 -2.12 3.91 1.51; N12 -3.18 4.71 1.95; C13 -2.85 6.04 1.80; C14 -1.42 6.30 1.40; H15 -0.76 6.73 2.19; C16 -3.88 7.04 2.00; H17 -4.77 6.68 2.54; H18 -3.55 8.03 2.33; Ni(s) -1.26 0.46 -0.08; Ni(s) 0.01 -1.58 0.21; Ni(s) 1.31 0.50 0.00; Ni(s) 0.10 2.62 0.15; Ni(s) -2.46 2.64 0.05; Ni(s) -3.76 4.75 0.06; Ni(s) -1.08 4.80 0.20; Ni(s) -2.46 7.01 -0.06; Ni(s) 0.02 6.98 0.06; Ni(s) -4.90 7.00 0.18"}, "run_times": ["a search for a fragment's poses with the learned potential PET-MAD (118 atoms): 914 s on 16 vCPUs (AMD EPYC).", "relaxations with a learned potential, and not DFT (118 atoms): 23 s on one shared H100.", "rev-vdW-DF2 relaxation of a slab, 6 runs (100 to 118 atoms): 467 to 746 s each on 16 vCPUs (AMD EPYC, Intel Xeon).", "rev-vdW-DF2 single point on a slab, with a search for lower electronic states, 4 runs (100 to 118 atoms): 257 to 345 s each on 16 vCPUs (AMD EPYC, Intel Xeon).", "r²SCAN+rVV10 single point on a slab, with a search for lower electronic states, 2 runs (100 to 118 atoms): 543 to 1,476 s each on 16 vCPUs (AMD EPYC, Intel Xeon).", "optB88-vdW single point on a slab, with a search for lower electronic states, 2 runs (100 to 118 atoms): 272 to 1,056 s each on 16 vCPUs (AMD EPYC, Intel Xeon).", "RPBE single point on a slab, with a search for lower electronic states, 2 runs (100 to 118 atoms): 229 to 730 s each on 16 vCPUs (AMD EPYC, Intel Xeon).", "rev-vdW-DF2 force constants of an adsorbate by finite differences in the DFT code, 3 runs (118 atoms): 1,839 to 5,204 s each on 16 vCPUs (AMD EPYC, Intel Xeon)."]}